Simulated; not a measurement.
{"formula": "Tl2Cu2PuTe4", "space_group": "C2/m", "property": "band gap", "method": {"name": "HSE06, without phonons or spin–orbit coupling", "program": "dft", "known_error": "In our tests HSE06 left no gap in two magnets that are measured to have one of about 1 eV or more."}, "notes": ["The calculation keeps the crystal's symmetry, so it could miss a gap that needs orbitals or charges to order, or atoms to pair.", "The remaining notes are on the crystal's structure and ground state.", "A partly filled 5f shell has several states in r²SCAN, and a calculation can end in one that is up to 0.1 eV per atom above the lowest, with another gap and another ranking of the magnetic orders. In our tests, r²SCAN's volumes for metals with moments on plutonium ran from 6% too small to 10% too large.", "The ground state's moments on plutonium are the spins alone, without the orbital moments that spin–orbit coupling brings. The real moments on plutonium, and their order, may be quite different, and in many such metals they vanish.", "DFT can miss strong correlation in the 5f bands of plutonium, so the real states at the Fermi level may be quite different.", "r²SCAN+rVV10 can give a metal moments that are too large, or that the real one lacks, and can choose the wrong order."], "caution": "The crystal's structure or ground state is in some doubt; see the notes after the results.", "values": {"band_gap_eV": 0.0}, "structure": {"cell": {"a": 15.601, "b": 4.248, "c": 8.355, "beta": 109.61}, "sites": [["Tl", "4i", 0.1334, 0, 0.5566], ["Cu", "4i", 0.3128, 0, 0.0059], ["Pu", "2a", 0, 0, 0], ["Te", "4i", 0.2048, 0, 0.1907], ["Te", "4i", 0.4739, 0, 0.2432]], "relaxed_in": "r²SCAN+rVV10", "starting_structure": "a calculated one from the Alexandria database"}, "ground_state": {"method": "r²SCAN+rVV10", "program": "dft", "energy_above_hull_meV_per_atom": 13, "band_gap_eV": 0.0, "band_gap_with_spin_orbit_eV": 0.0, "magnetic_order": "antiferromagnetic"}, "notes_on_the_results": {"notes": ["The moments change markedly in HSE06: one on Pu is 4.87 μB and has turned over, against 4.75 μB in r²SCAN+rVV10.", "The remaining notes are on the crystal's structure and ground state.", "In its magnetic order, a distortion shifts atoms by up to 0.04 Å, which is averaged out in the structure that is given.", "Spin–orbit coupling takes the ground state's density of states at the Fermi level from 0.22 to 0.28 per eV per atom."]}, "run_times": {"this_property": ["HSE06 single point with band energies (18 atoms, 3×3×3 k-mesh, bands at 8 k-points, spin-polarised): 33 min on 32 vCPUs (Intel Xeon).", "PBEsol+U single point, 3 runs (18 atoms, 8 k-points, spin-polarised): 60 s to 17 min each on 4 vCPUs (Intel Xeon), summing to 20 min.", "PBEsol+U search for the lowest filling of the orbitals (18 atoms, 8 k-points, spin-polarised, light settings): 7.6 min on 4 vCPUs (Intel Xeon).", "HSE06 single point with band energies, with its SCF unconverged, 6 runs (18 atoms, 3×3×3 k-mesh, bands at 8 k-points, spin-polarised): 7.0 to 16 min each on 32 vCPUs (Intel Xeon), summing to 67 min.", "Together these used 55 vCPU-hours."]}}